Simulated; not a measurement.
{"formula": "Pb2Nb2O3(SeO3)4", "space_group": "C2/c", "property": "each d shell's own U and V, and the gap and moments with them", "method": {"name": "linear response for U and V, starting from the crystal as relaxed in r²SCAN", "program": "dft", "settings": {"element": "Nb"}, "run_in": "PBEsol+U+V", "as_run": ["The DFT code calculated U and V by linear response in PBEsol, without spin and with no atom moved, and repeated that until they were self-consistent."], "by_quantity": ["band gap: PBEsol with its own U and V"], "in_general": "U, the repulsion within a d shell, and V, that with the ligands' p shells, come from their occupations' response to shifted levels, self-consistently in PBEsol, on the ground state's structure and magnetic order. A U belongs to its functional and orbitals, here the 2+ ions'. Gaps missed measured ones by 0.7 eV on average. A 3d oxide's valence top can be falsely O p, as in LiCoO₂. The DFT code calculates the states, their responses and each U and V. Our own scripts take means, gaps and orbitals' shares from its outputs, and the middle of any V that it gives only as a range.", "caveats": ["U and V are calculated, but the orbitals on which they act were chosen here partly for giving gaps nearer to some measured ones, perhaps including this crystal's."]}, "notes": ["The DFT code calculated U and V by linear response in PBEsol, without spin and with no atom moved, and repeated that until they were self-consistent."], "values": {"mean_U_by_linear_response_in_eV": 4.65, "mean_V_to_the_ligands_by_linear_response_in_eV": 1.43, "band_gap_by_PBEsol+U+V_in_eV": 3.44, "largest_moment_of_an_atom_by_PBEsol+U+V_in_μB": 0, "d_share_of_the_valence-band_top_by_PBEsol+U+V_in_%": 0}, "structure": {"cell": {"a": 26.686, "b": 7.062, "c": 7.706, "beta": 94.37}, "sites": [["Pb", "8f", 0.2033, 0.1111, 0.3125], ["Nb", "8f", 0.071, 0.492, 0.2385], ["Se", "8f", 0.0797, 0.0754, 0.5147], ["Se", "8f", 0.1888, 0.3911, 0.9384], ["O", "4e", 0, 0.4974, 0.25], ["O", "8f", 0.0747, 0.2286, 0.6891], ["O", "8f", 0.0754, 0.2236, 0.3363], ["O", "8f", 0.0753, 0.4259, 0.0149], ["O", "8f", 0.1407, 0.0221, 0.5307], ["O", "8f", 0.1485, 0.4957, 0.2866], ["O", "8f", 0.217, 0.2343, 0.813], ["O", "8f", 0.2339, 0.4373, 0.4515]], "relaxed_in": "r²SCAN", "starting_structure": "a measured one from the Crystallography Open Database"}, "notes_on_the_results": {"notes": ["U: Nb 4.65 eV. V: Nb–O 1.52 eV at 1.80 Å and 1.27 eV at 2.20 Å, with 1.31 to 1.54 eV at lengths between.", "Raising the d levels of one Nb atom drives electrons out of its shell at 0.380 per eV with the potential held, and at 0.156 once the other electrons have responded. U is roughly the difference of those two rates' reciprocals.", "Occupations of the natural d orbitals, out of 1: Nb, 2.77 electrons, 0.34, 0.31, 0.27, 0.25, 0.22 of each spin.", "Band gap: U and V give 3.44 eV, the same U alone gives 3.15 eV, and plain PBEsol gives 2.73 eV.", "Within 0.3 eV of the k-mesh's band edges, the valence band is 70% O p, 6% Se p and 24% other orbitals, and the conduction band 51% Nb d, 14% O p, 14% Se p and 20% other orbitals. Here d is counted on the 2+ ions' orbitals, and the other orbitals are all the rest, such as s bands and the other cations' empty shells."]}, "run_times": {"this_calculation": ["PBEsol+U+V self-consistent Hubbard parameters by DFPT with ground states and bands (46 atoms, 6 k-points, 6-point q-mesh): 29 min on 60 vCPUs (AMD EPYC)."]}}